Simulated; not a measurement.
{"formula": "Rb2KHg2Cl7", "space_group": "I4/mmm", "property": "electric field gradients and quadrupole couplings", "method": {"name": "r²SCAN+rVV10", "program": "dft", "known_error": "These runs use's own PAW data, which differ from the ground state's."}, "notes": ["The gradients are for atoms at rest. Vzz is the tensor's principal value of largest size. A coupling is the size of eQVzz/h, for the isotope's tabulated quadrupole moment Q (Stone, IAEA, INDC(NDS)-0833, 2021). A site's number counts its element's sites in the structure's order.", "Spin–orbit coupling is left out, which can move the gradients at and beside Hg. In our tests it moved some heavy elements' by next to nothing, and Bi's in Bi₂Se₃ by over half.", "We haven't compared a gradient at Hg with measurement, so the known error doesn't cover it."], "caution": "The crystal's structure or ground state is in some doubt; see the notes after the results.", "structure": {"cell": {"a": 5.263, "c": 26.087}, "sites": [["Rb", "4e", 0, 0, 0.1766], ["K", "2a", 0, 0, 0], ["Hg", "4e", 0, 0, 0.3984], ["Cl", "2b", 0, 0, 0.5], ["Cl", "4e", 0, 0, 0.3], ["Cl", "8g", 0, 0.5, 0.0931]], "relaxed_in": "r²SCAN+rVV10", "starting_structure": "a calculated one from the Alexandria database"}, "values": {"sites": {"Rb": {"Vzz_1e21_V_per_m2": -1.86, "asymmetry": 0.0, "isotope": "87Rb", "quadrupole_coupling_size_MHz": 6.0, "highest_NQR_line_MHz": 3.0}, "K": {"Vzz_1e21_V_per_m2": 0.29, "asymmetry": 0.0, "isotope": "39K", "quadrupole_coupling_size_MHz": 0.423, "highest_NQR_line_MHz": 0.211}, "Hg": {"Vzz_1e21_V_per_m2": -7.11, "asymmetry": 0.0, "Vzz_axis": "along c (towards a neighbouring Cl)", "isotope": "201Hg", "quadrupole_coupling_size_MHz": 66.6, "highest_NQR_line_MHz": 33.3}, "Cl1": {"Vzz_1e21_V_per_m2": 16.1, "asymmetry": 0.0, "isotope": "35Cl", "quadrupole_coupling_size_MHz": 31.8, "highest_NQR_line_MHz": 15.9}, "Cl2": {"Vzz_1e21_V_per_m2": 11.5, "asymmetry": 0.0, "isotope": "35Cl", "quadrupole_coupling_size_MHz": 22.7, "highest_NQR_line_MHz": 11.4}, "Cl3": {"Vzz_1e21_V_per_m2": 13.8, "asymmetry": 0.08, "isotope": "35Cl", "quadrupole_coupling_size_MHz": 27.2, "highest_NQR_line_MHz": 13.6}}}, "ground_state": {"method": "r²SCAN+rVV10", "program": "dft", "energy_above_hull_meV_per_atom": 47, "magnetic_order": "none"}, "notes_on_the_results": {"notes": ["The remaining notes are on the crystal's structure and ground state.", "At its size, the gap in r²SCAN+rVV10 is typically 20 to 40% too narrow, by our tests, and can be under half the real one."]}, "run_times": {"this_property": ["r²SCAN+rVV10 single point with electric field gradients (12 atoms, 100 k-points): 19 s on 4 vCPUs (Intel Xeon)."]}}